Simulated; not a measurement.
{"formula": "Ba2Fe2OSe2F2", "space_group": "I4/mmm", "property": "infrared spectrum", "method": {"name": "r²SCAN, from the harmonic vibrations at Γ and the Born charges, with those charges from Berry phases, and with the electronic permittivity in HSE06", "program": "dft", "known_error": "In our tests of r²SCAN on 200 measured infrared and Raman lines of 41 crystals, half of the frequencies were within 1.6% and nine in ten within 7%, soft ones worst, but no intensity was compared with a measurement; none of those tests was on a magnet."}, "notes": ["By symmetry, the optical modes are 2A1g + B1g + 3Eg, seen in Raman spectra alone; 4A2u + 5Eu, seen in infrared spectra alone; and B2u, seen in neither.", "Only a few kinds of bond are examined in naming a mode's motion, so it may also stretch others.", "The magnetic order has less symmetry than the atoms, and the modes are averaged over its domains, so any splitting that it causes is left out.", "The lines are at their harmonic, transverse frequencies. Stability away from Γ wasn't calculated. Intensities are areas, averaged over directions and for a mole of the formula as it's written. A relative one has the largest as 100, and is null where symmetry forbids the line. Brackets give the direction of the field that is absorbed. Only the main shares of the kinetic energy are given.", "The remaining notes are on the crystal's structure and ground state.", "r²SCAN can choose the wrong magnetic order, or give one to a crystal that really has none.", "r²SCAN puts the magnetic metals Cr, Fe and Co too low in energy beside many of their compounds, so this crystal's energy above the hull may be too high."], "caution": "Some of these results are doubtful; see the notes after them.", "values": {"infrared_active_lines": 9, "strongest_line_cm-1": 337, "its_intensity_km_per_mol": 1632, "total_intensity_km_per_mol": 3972, "highest_polar_longitudinal_frequency_cm-1": 423, "lines": [{"frequency_cm-1": 76, "symmetry": "Eu (⊥ c)", "relative_intensity": 0, "raman_active": false, "kinetic_energy": "Fe 50%, Ba 36%"}, {"frequency_cm-1": 76, "symmetry": "A2u (∥ c)", "relative_intensity": 6, "raman_active": false, "kinetic_energy": "Ba 47%, Se 24%, Fe 19%"}, {"frequency_cm-1": 80, "symmetry": "Eg", "relative_intensity": null, "raman_active": true, "kinetic_energy": "Ba 77%, Se 21%"}, {"frequency_cm-1": 108, "symmetry": "B2u", "relative_intensity": null, "raman_active": false, "kinetic_energy": "Fe 100%"}, {"frequency_cm-1": 129, "symmetry": "Eg", "relative_intensity": null, "raman_active": true, "kinetic_energy": "Se 79%, Ba 21%"}, {"frequency_cm-1": 132, "symmetry": "Eu (⊥ c)", "relative_intensity": 45, "raman_active": false, "kinetic_energy": "Se 61%, Fe 32%"}, {"frequency_cm-1": 135, "symmetry": "A1g", "relative_intensity": null, "raman_active": true, "kinetic_energy": "Ba 80%, Se 20%"}, {"frequency_cm-1": 159, "symmetry": "Eu (⊥ c)", "relative_intensity": 8, "raman_active": false, "kinetic_energy": "Fe 96%"}, {"frequency_cm-1": 165, "symmetry": "A2u (∥ c)", "relative_intensity": 10, "raman_active": false, "kinetic_energy": "Se 45%, Fe 43%"}, {"frequency_cm-1": 180, "symmetry": "A1g", "relative_intensity": null, "raman_active": true, "kinetic_energy": "Se 80%, Ba 20%"}, {"frequency_cm-1": 208, "symmetry": "Eu (⊥ c)", "relative_intensity": 34, "raman_active": false, "kinetic_energy": "F 87%"}, {"frequency_cm-1": 212, "symmetry": "B1g", "relative_intensity": null, "raman_active": true, "kinetic_energy": "F 100%"}, {"frequency_cm-1": 254, "symmetry": "A2u (∥ c)", "relative_intensity": 31, "raman_active": false, "kinetic_energy": "O 45%, F 43%"}, {"frequency_cm-1": 270, "symmetry": "Eg", "relative_intensity": null, "raman_active": true, "kinetic_energy": "F 98%"}, {"frequency_cm-1": 314, "symmetry": "A2u (∥ c)", "relative_intensity": 10, "raman_active": false, "kinetic_energy": "F 45%, O 35%"}, {"frequency_cm-1": 337, "symmetry": "Eu (⊥ c)", "relative_intensity": 100, "raman_active": false, "kinetic_energy": "O 93%", "motion": "stretches Fe–O"}]}, "structure": {"cell": {"a": 4.175, "c": 19.726}, "sites": [["Ba", "4e", 0, 0, 0.1695], ["Fe", "4c", 0, 0.5, 0], ["O", "2a", 0, 0, 0], ["Se", "4e", 0, 0, 0.4116], ["F", "4d", 0, 0.5, 0.25]], "relaxed_in": "r²SCAN", "starting_structure": "a measured one from the Crystallography Open Database"}, "ground_state": {"method": "r²SCAN", "program": "dft", "energy_above_hull_meV_per_atom": 31, "magnetic_order": "antiferromagnetic"}, "notes_on_the_results": {"notes": ["The field's k-mesh was a little too coarse. So HSE06's response is corrected by half of the change that PBEsol+U shows from that mesh to a converged one, since HSE06's electronic permittivity changed by about that share in our tests. Uncorrected, the mean electronic permittivity is 4.68. In our tests HSE06's electronic permittivity was 5% below the measured one in MnO, and 7 to 25% below PBEsol+U's in four oxides.", "The Born charges, as means over directions and each element's atoms, are 2.94 for Ba, 2.13 for Fe, −2.81 for O, −1.94 for Se and −1.73 for F. A line's dipole needn't follow from the mean Born charges, since their principal values run from 0.87 to 2.84 for Fe, from −3.74 to −0.95 for O, from −2.17 to −1.48 for Se and from −2.44 to −1.37 for F.", "The remaining notes are on the crystal's structure and ground state.", "Without a U, the gap in r²SCAN of a compound with moments on an open d shell can be several times too narrow."]}, "run_times": {"this_property": ["r²SCAN finite-difference Γ-point phonons with their ground state (36 atoms, 75 k-points, spin-polarised): 4.2 h on 16 vCPUs (AMD EPYC).", "r²SCAN single point with Berry-phase polarisation, 35 runs (36 atoms, 100 k-points, spin-polarised): 11 to 32 min each on 16 vCPUs (AMD EPYC), summing to 11 h.", "HSE06 single point (36 atoms, 12 k-points, spin-polarised): 2.2 min on 16 vCPUs (AMD EPYC).", "HSE06 DFPT permittivity and Born charges with their ground state (36 atoms, 12 k-points, spin-polarised): 1.9 h on 32 vCPUs (AMD EPYC).", "PBEsol+U single point, 3 runs (36 atoms, spin-polarised): from 16 s (18 k-points) to 36 s (75 k-points) on 16 vCPUs (AMD EPYC), summing to 70 s.", "PBEsol+U search for the lowest filling of the orbitals (36 atoms, 9 k-points, spin-polarised, light settings): 80 s on 16 vCPUs (AMD EPYC).", "PBEsol+U single point with band energies, 3 runs (36 atoms, 75 k-points, spin-polarised): from 52 s (bands at 25 k-points) to 84 s (bands at 61 k-points) on 16 vCPUs (AMD EPYC), summing to 3.3 min.", "PBEsol+U DFPT permittivity and Born charges with their ground state (36 atoms, 12 k-points, spin-polarised): 13 min on 16 vCPUs (AMD EPYC).", "PBEsol+U DFPT permittivity and Born charges with their ground state (36 atoms, 24 k-points, 192-point k-mesh for the field's response in a reduced basis, spin-polarised): 32 min on 32 vCPUs (Intel Xeon).", "Together these used 330 vCPU-hours."]}}